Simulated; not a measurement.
{"material": "P2₁/m Nb₂Se₃(10-1) on P4/mbm Nb₃Si₂(100)", "family": "joints between two conductors", "design": {"substrate": "Nb3Si2", "film": "Nb2Se3", "fit": 1}, "method": "One abrupt interface between two stoichiometric slabs in vacuum, at 0 K, with the film strained to the substrate. Indices are on the axes of each space group's standard setting. Each crystal was relaxed beforehand in r²SCAN+rVV10 in VASP. The learned potential PET-MAD ranked its faces and endings, and with D3 chose the arrangement, and but for magnetic metals and some other magnets set the film's thinning and inner displacements and each slab's far face, which DFT holds as they are. r²SCAN+rVV10 in our DFT code (PAW, 480 eV, dipole correction) relaxed up to 6 Å on each side of the interface, and the same atoms of each slab alone, for up to three pairs of endings. The values are those of the pair with the highest work of separation less the cost of its two cuts, which is the potential's less what the bare slabs gain in DFT.", "check_against_measurements": {"summary": "The works were compared with published values for 30 pairs. The 6 pairs of solid elements, whose values rest on estimated surface energies, were 0.27 J/m² off (root mean square), but the 24 of a metal on a carbide, nitride or boride, mostly measured as liquid drops and then raised by 28% (the median by which the solid metals' calculated surface energies exceed their liquids' measured surface tensions), were 1.3 J/m² too high on average, and their differences hardly beat predicting none (1.15 against 1.26 J/m²). The work functions of 41 faces, nearly all of elements, were 0.31 eV off, and 0.11 eV too low on average. Works between other compounds, and the distance, are unchecked. About a fifth of the library was added after this comparison: most of its magnets, ordered alloys and semimetals, every crystal of over 24 atoms, and those with Pr, Nd or a noble gas.", "properties": {"work of separation": {"bar": "missed, with an error in a change of 1.18 J/m², against a bar of 0.45 and 1.44 for predicting no change", "least_change_taken_as_resolved": "1.45 J/m²"}, "contact potential": {"bar": "missed, with an error in a change of 0.41 eV, against a bar of 0.30 and 0.82 for predicting no change", "least_change_taken_as_resolved": "0.45 eV"}}}, "warnings": ["Nothing tests how far the two crystals would react in time, or whether this interface could be grown. Other faces, endings or oxygen contents can give very different values."], "substrate": {"formula": "Nb3Si2", "space_group": "P4/mbm", "lattice_lengths_A": [6.72, 6.72, 3.497], "face": "(100)", "cells_in_the_ending": 1, "outer_planes_before_relaxing": "Nb, NbSi at 1.0 Å, NbSi at 2.4 Å", "on_the_relaxed_bare_face": "each element's outermost atom lies at a depth of 0.0 Å for Nb and 0.5 Å for Si", "bare_work_function_eV": 3.44}, "film": {"formula": "Nb2Se3", "space_group": "P2_1/m", "lattice_lengths_A": [6.554, 3.453, 9.237], "face": "(10-1)", "cells_in_the_ending": 1, "outer_planes_before_relaxing": "Se₂, NbSe at 0.6 Å, Nb₂ at 1.8 Å, NbSe at 3.1 Å", "on_the_relaxed_bare_face": "each element's outermost atom lies at a depth of 0.0 Å for Se and 0.9 Å for Nb", "note": "The lattice lengths are the unstrained crystal's, and the bare levels the strained film's.", "bare_work_function_eV": 4.84}, "fit": "2 cells of Nb₂Se₃(10-1) on 3 of Nb₃Si₂(100), with [010] along [001], in 70.5 Å² and 100 atoms; the film is strained by +1.3% and +1.2% in the plane and −0.6% along its normal", "values": {"work_of_separation_J_per_m2": 2.01, "shortest_distance_across_A": 2.53, "contact_potential_eV": 1.4}, "standard_errors": {}, "definitions": {"work_of_separation_J_per_m2": "The energy to part the interface into two relaxed slabs, with the film still strained.", "shortest_distance_across_A": "The shortest distance between an atom of the substrate and one of the film.", "contact_potential_eV": "The film's work function less the substrate's, on the bare faces that join."}, "search": ["the learned potential PET-MAD, with D3's dispersion, relaxed 48 placings of 3 pairs of endings, and has a work of separation of 2.18 J/m² for this one", "Nb₃Si₂ ends, before relaxing and in one cell of its face, in Nb, NbSi at 1.0 Å, NbSi at 2.4 Å", "Nb₂Se₃ ends, before relaxing and in one cell of its face, in Se₂, NbSe at 0.6 Å, Nb₂ at 1.8 Å, NbSe at 3.1 Å"], "other_endings": ["in the same DFT with Nb₃Si₂ ending in NbSi, Nb at 1.2 Å, NbSi at 2.2 Å, which ranks 0.48 J/m² behind: contact potential +0.49 eV and work of separation 1.68 J/m², with a bare work function of 4.35 eV for Nb₃Si₂ and Se–Si nearest across (its joined cell's furthest atom, of Se, moved 0.42 Å)", "in the same DFT with Nb₃Si₂ ending in NbSi, NbSi at 1.5 Å, Nb at 2.5 Å, which ranks 0.99 J/m² behind: contact potential +0.41 eV and work of separation 1.04 J/m², with a bare work function of 4.43 eV for Nb₃Si₂ and Se–Si nearest across (its joined cell's furthest atom, of Se, moved 0.30 Å)"], "bonding": "shortest distance across 2.53 Å (Se–Nb, the film's atom first); contacts within 1.17 times their covalent radii and 0.7 Å of both atoms' shortest: Se–Nb 15.6 per nm² at 2.53–3.07 Å, Nb–Nb 2.8 per nm² at 2.87–3.28 Å, Nb–Si 1.4 per nm² at 2.88 Å", "structure": {"cell_A": [[3.497, 0.0, 0.0], [0.0, 20.159, 0.0], [0.0, 0.0, 38.4]], "symbols": "Si Nb Nb Si Nb Si Nb Nb Si Nb Si Nb Nb Si Nb Si Nb Nb Si Nb Si Nb Nb Si Nb Si Nb Nb Si Nb Si Nb Nb Si Nb Si Nb Nb Si Nb Si Nb Nb Si Nb Si Nb Nb Si Nb Si Nb Nb Si Nb Si Nb Nb Si Nb Se Se Se Nb Nb Nb Nb Se Se Se Se Se Se Nb Nb Nb Nb Se Se Se Se Se Se Nb Nb Nb Nb Se Se Se Se Se Se Nb Nb Nb Nb Se Se Se", "substrate_atoms": 60, "positions_from_the_learned_potential_A": [[0.0, 2.49, 7.42], [1.75, 4.3, 7.97], [1.75, 1.18, 8.86], [0.0, 5.9, 8.99], [0.0, 3.36, 9.98], [3.5, 0.83, 10.79], [1.75, 5.59, 11.14], [1.75, 2.19, 12.17], [0.0, 4.21, 12.45], [0.0, 0.0, 13.31], [0.0, 2.5, 14.16], [1.75, 4.51, 14.46], [1.76, 1.16, 15.52], [3.44, 5.87, 15.81], [3.45, 3.35, 16.7], [0.0, 0.85, 17.56], [1.62, 5.54, 17.79], [1.71, 2.24, 18.83], [3.35, 4.21, 19.29], [0.37, 20.07, 19.97], [0.0, 9.21, 7.42], [1.75, 11.02, 7.97], [1.75, 7.9, 8.86], [0.0, 12.62, 8.99], [0.0, 10.08, 9.98], [3.5, 7.55, 10.79], [1.75, 12.31, 11.14], [1.75, 8.91, 12.17], [0.0, 10.93, 12.45], [0.0, 6.72, 13.31], [0.0, 9.22, 14.16], [1.75, 11.23, 14.46], [1.72, 7.86, 15.5], [0.03, 12.6, 15.81], [3.5, 10.08, 16.64], [3.45, 7.57, 17.54], [1.8, 12.31, 17.81], [1.75, 9.02, 18.73], [0.04, 10.93, 19.18], [3.03, 6.69, 19.98], [0.0, 15.93, 7.42], [1.75, 17.74, 7.97], [1.75, 14.62, 8.86], [0.0, 19.34, 8.99], [0.0, 16.8, 9.98], [3.5, 14.27, 10.79], [1.75, 19.03, 11.14], [1.75, 15.63, 12.17], [0.0, 17.65, 12.45], [0.0, 13.44, 13.31], [0.0, 15.94, 14.16], [1.75, 17.95, 14.46], [1.77, 14.58, 15.5], [0.03, 19.33, 15.79], [0.04, 16.8, 16.62], [0.04, 14.31, 17.52], [1.81, 19.0, 17.74], [1.78, 15.7, 18.75], [0.07, 17.65, 19.13], [0.3, 13.4, 19.96], [2.53, 18.12, 30.83], [0.78, 14.79, 30.98], [2.53, 11.75, 30.49], [0.78, 9.92, 30.03], [0.78, 16.69, 29.3], [2.53, 14.24, 29.17], [2.53, 10.95, 27.98], [0.78, 9.06, 27.7], [2.53, 16.16, 27.52], [0.78, 12.98, 27.36], [2.52, 10.82, 25.11], [0.67, 17.67, 24.97], [2.48, 14.75, 24.76], [0.73, 12.88, 24.53], [0.82, 9.53, 23.33], [2.42, 17.06, 23.22], [2.39, 13.85, 22.37], [0.69, 11.93, 22.11], [2.54, 8.99, 21.46], [0.72, 15.73, 21.51], [2.53, 8.04, 30.83], [0.78, 4.71, 30.98], [2.53, 1.67, 30.49], [0.78, 20.0, 30.03], [0.78, 6.61, 29.3], [2.53, 4.17, 29.17], [2.53, 0.87, 27.98], [0.78, 19.14, 27.7], [2.53, 6.08, 27.52], [0.78, 2.9, 27.36], [2.52, 0.78, 25.04], [0.97, 7.64, 25.05], [2.64, 4.61, 24.53], [0.87, 2.76, 24.23], [0.64, 19.64, 23.37], [2.73, 7.15, 23.28], [2.76, 3.77, 22.05], [0.98, 1.88, 21.74], [2.29, 18.93, 21.58], [1.12, 5.82, 21.74]], "relaxed_positions_A": [[0.0, 2.49, 7.42], [1.75, 4.3, 7.97], [1.75, 1.18, 8.86], [0.0, 5.9, 8.99], [0.0, 3.36, 9.98], [3.5, 0.83, 10.79], [1.75, 5.59, 11.14], [1.75, 2.19, 12.17], [0.0, 4.21, 12.45], [0.0, 0.0, 13.31], [0.0, 2.5, 14.16], [1.75, 4.51, 14.46], [1.76, 1.14, 15.51], [3.46, 5.86, 15.83], [3.45, 3.36, 16.73], [0.0, 0.86, 17.57], [1.65, 5.57, 17.81], [1.73, 2.25, 18.81], [3.37, 4.22, 19.33], [0.35, 20.06, 20.01], [0.0, 9.21, 7.42], [1.75, 11.02, 7.97], [1.75, 7.9, 8.86], [0.0, 12.62, 8.99], [0.0, 10.08, 9.98], [3.5, 7.55, 10.79], [1.75, 12.31, 11.14], [1.75, 8.91, 12.17], [0.0, 10.93, 12.45], [0.0, 6.72, 13.31], [0.0, 9.22, 14.16], [1.75, 11.23, 14.46], [1.72, 7.85, 15.49], [0.02, 12.59, 15.82], [3.49, 10.08, 16.66], [3.45, 7.58, 17.54], [1.8, 12.31, 17.8], [1.74, 8.99, 18.75], [0.03, 10.95, 19.21], [3.05, 6.73, 20.03], [0.0, 15.93, 7.42], [1.75, 17.74, 7.97], [1.75, 14.62, 8.86], [0.0, 19.34, 8.99], [0.0, 16.8, 9.98], [3.5, 14.27, 10.79], [1.75, 19.03, 11.14], [1.75, 15.63, 12.17], [0.0, 17.65, 12.45], [0.0, 13.44, 13.31], [0.0, 15.94, 14.16], [1.75, 17.95, 14.46], [1.77, 14.56, 15.48], [0.02, 19.32, 15.81], [0.04, 16.8, 16.65], [0.03, 14.32, 17.52], [1.78, 19.01, 17.76], [1.77, 15.71, 18.73], [0.03, 17.65, 19.17], [0.31, 13.38, 19.99], [2.53, 18.12, 30.94], [0.78, 14.79, 31.09], [2.53, 11.75, 30.59], [0.78, 9.92, 30.13], [0.78, 16.69, 29.41], [2.53, 14.25, 29.27], [2.53, 10.95, 28.09], [0.78, 9.06, 27.8], [2.53, 16.16, 27.63], [0.78, 12.98, 27.47], [2.52, 10.86, 25.18], [0.68, 17.68, 25.04], [2.5, 14.75, 24.86], [0.74, 12.87, 24.61], [0.84, 9.55, 23.39], [2.42, 17.05, 23.3], [2.41, 13.89, 22.45], [0.7, 11.97, 22.18], [2.53, 9.04, 21.52], [0.72, 15.74, 21.58], [2.53, 8.04, 30.94], [0.78, 4.71, 31.09], [2.53, 1.67, 30.59], [0.78, 20.0, 30.13], [0.78, 6.61, 29.41], [2.53, 4.17, 29.27], [2.53, 0.87, 28.09], [0.78, 19.14, 27.8], [2.53, 6.08, 27.63], [0.78, 2.9, 27.47], [2.53, 0.77, 25.07], [1.02, 7.65, 25.09], [2.65, 4.59, 24.55], [0.87, 2.74, 24.24], [0.62, 19.62, 23.41], [2.78, 7.17, 23.32], [2.79, 3.72, 22.1], [1.01, 1.84, 21.77], [2.3, 18.91, 21.64], [1.15, 5.84, 21.8]], "largest_force_eV_per_A": 0.074}, "run_times": ["structure search with the learned potential PET-MAD and D3 (100 atoms): 147 s on 16 vCPUs (Intel Xeon).", "r²SCAN+rVV10 relaxation of a slab in our DFT code, 7 runs (40 to 100 atoms): 141 to 537 s each on 16 vCPUs (Intel Xeon).", "r²SCAN+rVV10 single point of a slab in our DFT code, 7 runs (40 to 100 atoms): 45 to 397 s each on 16 vCPUs (Intel Xeon)."]}